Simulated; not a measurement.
{"formula": "MoSeS", "space_group": "R3m", "property": "doping limits", "method": {"name": "r²SCAN+rVV10 supercells of the charged native defects, at one k-point, corrected for their size, and set against HSE06's band edges", "program": "VASP 6.6.1, with our DFT code for the band edges and the permittivity, and pydefect 0.10.1 for the correction", "known_error": "Where two crystals' limits differed by 0.75 eV or more, the one with the lower value had reached the higher measured carrier density in 26 of 26 p-type pairs, mostly against three oxides, and 36 of 47 n-type ones, and in wide gaps the limits can be too hopeful by 0.7 eV or more."}, "notes": ["The limits are from vacancies of Mo, Se and S; interstitial Mo, Se and S; the antisites S on Mo, Se on Mo, Mo on S and Mo on Se. Net charges are in brackets, with any spin. With its electrons paired, each is taken at its usual charges, or, if it has none, at growing charges of both signs, up to one that is too great for it, and beyond 4 only as far as its ions' full charges lead. Unpaired electrons are tried where one of those states has a level for them. A listed state needn't be the defect's stable one anywhere in the gap, and at a high charge may include carriers that the host traps beside it. The supercell has 48 atoms, and its images lie 9.8 Å apart. There, at one mean-value k-point, away from Γ, VASP relaxed 108 defect structures with PBEsol, and then, with r²SCAN+rVV10, each defect's best at each charge that it held. A relaxation stops, often at its first step in the second functional, once it is predicted to gain under 4 meV more in the first or 8 meV in the second, and that gain is counted. One that runs out of steps may have up to 50 meV left. The size correction (after Kumagai and Oba) uses a static permittivity of 6.6 to 16.0 by axis.", "A limit is the Fermi level at which the first of these native defects costs nothing, and says nothing of whether a dopant dissolves or is shallow."], "caution": "The crystal's structure or ground state is in some doubt; see the notes after the results.", "values": {"host_band_gap_eV": 1.37, "p_type_limit_above_valence_band_eV": -1.34, "n_type_limit_below_conduction_band_eV": -0.76, "growth_for_these_limits": "the best for each doping"}, "structure": {"cell": {"a": 3.24, "c": 19.014}, "sites": [["Mo", "3a", 0, 0, 0], ["Se", "3a", 0, 0, 0.4223], ["S", "3a", 0, 0, 0.2534]], "relaxed_in": "r²SCAN+rVV10", "starting_structure": "a calculated one from the Open Quantum Materials Database"}, "ground_state": {"method": "r²SCAN+rVV10", "program": "our DFT code", "energy_above_hull_meV_per_atom": 7, "magnetic_order": "none"}, "notes_on_the_results": {"notes": ["Aligned by the mean electrostatic potential, HSE06's valence-band top lies 0.24 eV below r²SCAN+rVV10's, and its conduction-band bottom 0.19 eV above r²SCAN+rVV10's, whose gap is 0.94 eV with the supercell's settings. The chemical potentials are bounded by the crystal's competing phases, calculated in our DFT code with r²SCAN+rVV10 at 0 K. Any lower form of its own formula is ignored. These energies put the crystal 7 meV per atom above its competing phases of other formulas, which is within the functional's error, so it is taken as level with them, which narrows the chemical potentials' range or fixes them.", "p-type limit: −1.34 eV, counted from the valence-band top into the gap, and so inside the band. Only with the Fermi level there would interstitial Mo (4+, spin 1) cost nothing. This is with chemical potentials, counted from the elements at 0 K, of −2.27 eV for Mo, 0.00 eV for Se and −0.35 eV for S, in equilibrium with elemental Se, solid MoS₂ from the Materials Project and solid Mo₃Se₄S₂ from our own calculations.", "In that growth, with the Fermi level at the valence-band top, the formation energies, in the order in which the donors would pin it, are 5.35 eV for interstitial Mo (4+, spin 1), 4.54 eV for interstitial Mo (3+, spin 3/2), 7.06 eV for S on Mo (4+), 5.57 eV for S on Mo (3+, spin 1/2), 4.29 eV for interstitial Mo (2+), 4.53 eV for Se on Mo (2+), 9.62 eV for Mo on S (4+), 4.86 eV for S on Mo (2+), 7.81 eV for Mo on S (3+, spin 3/2), 3.39 eV for the S vacancy (+, spin 1/2), 6.79 eV for Mo on Se (2+), 6.86 eV for Mo on S (2+), 3.53 eV for Se on Mo (+, spin 1/2), 4.13 eV for S on Mo (+, spin 1/2), 4.63 eV for interstitial Mo (+, spin 1/2), 6.43 eV for Mo on Se (+, spin 1/2) and 6.56 eV for Mo on S (+, spin 1/2). Where a defect costs more at a greater charge, by these energies it never takes that charge with the Fermi level in the gap. Interstitial Mo (4+, spin 1) has 3 S at 2.37 Å, 3 Se at 2.61 Å and 1 Mo at 2.86 Å.", "n-type limit: −0.76 eV, counted from the conduction-band bottom into the gap, and so inside the band. Only with the Fermi level there would the Se vacancy (3−, spin 1/2) and the Mo vacancy (5−, spin 1/2) cost nothing. This is with chemical potentials, counted from the elements at 0 K, of −1.65 eV for Mo, −0.31 eV for Se and −0.66 eV for S, in equilibrium with solid MoS₂ from the Materials Project and solid Mo₃Se₄S₂ from our own calculations. The limit depends on how stable solid Mo₃Se₄S₂ really is, for which only a predicted structure was used.", "In that growth, with the Fermi level at the conduction-band bottom, the formation energies, in the order in which the acceptors would pin it, are 2.27 eV for the Se vacancy (3−, spin 1/2), 3.78 eV for the Mo vacancy (5−, spin 1/2), 3.17 eV for the Mo vacancy (4−), 1.61 eV for the Se vacancy (2−, spin 1), 3.00 eV for the Mo vacancy (3−, spin 1/2), 2.03 eV for the S vacancy (2−, spin 1), 4.65 eV for Se on Mo (4−), 3.67 eV for Se on Mo (3−, spin 1/2), 5.04 eV for S on Mo (4−), 4.02 eV for S on Mo (3−, spin 1/2), 3.32 eV for Se on Mo (2−), 1.76 eV for the Se vacancy (−, spin 1/2), 3.68 eV for S on Mo (2−), 7.65 eV for Mo on Se (4−), 7.70 eV for Mo on S (4−), 4.21 eV for interstitial S (2−), 2.11 eV for the S vacancy (−, spin 1/2), 6.59 eV for Mo on S (3−, spin 1/2), 4.55 eV for interstitial Se (2−), 6.17 eV for Mo on Se (2−), 6.59 eV for Mo on S (2−), 3.59 eV for Se on Mo (−, spin 1/2), 3.92 eV for S on Mo (−, spin 1/2), 4.49 eV for interstitial S (−, spin 1/2), 4.75 eV for interstitial Se (−, spin 1/2), 4.87 eV for Mo on Se (−, spin 3/2) and 5.19 eV for Mo on S (−, spin 3/2). Where a defect costs more at a greater charge, by these energies it never takes that charge with the Fermi level in the gap. Around the Se vacancy (3−, spin 1/2), its 3 nearest Mo (at first 2.52 Å away) move about 0.05 Å outwards.", "The S vacancy (2+), the Se vacancy (2+), the Se vacancy (+), Se on Mo (4+), Se on Mo (3+), Mo on S (6+), Mo on S (5+), Mo on Se (4+) and Mo on Se (3+) are left out, since each doesn't hold that charge here, and takes electrons from the valence band or from distant atoms. The S vacancy (3−), S on Mo (6−), S on Mo (5−), Se on Mo (6−), Se on Mo (5−), Mo on Se (3−) and Mo on Se (5−) are left out, since each doesn't hold that charge here, and gives electrons to the conduction band or to distant atoms. Whether a defect holds a charge was tested only in PBEsol or r²SCAN, so a state that is left out might be held with the Fermi level between r²SCAN's band edge and HSE06's. Both limits lie beyond r²SCAN's own band edges, so such a state could pin the Fermi level sooner. A hole or an electron in a wide orbital that is made of a band's own states is taken to move with that band's edge from r²SCAN to HSE06. The formation energies above include that change, which is 0.24 eV for the S vacancy (+, spin 1/2), 0.49 eV for S on Mo (2+), 0.49 eV for S on Mo (4+), 0.24 eV for S on Mo (+, spin 1/2), 0.49 eV for Se on Mo (2+), 0.49 eV for Mo on S (4+), 0.24 eV for Mo on S (3+, spin 3/2), 0.19 eV for the Se vacancy (3−, spin 1/2), 0.38 eV for S on Mo (4−), 0.38 eV for Se on Mo (4−), 0.38 eV for Mo on S (2−), 0.75 eV for Mo on S (4−), 0.38 eV for Mo on S (3−, spin 1/2), 0.38 eV for Mo on Se (2−) and 1.13 eV for Mo on Se (4−). Far inside a band, a charge state that wasn't calculated can form first. So may one that the defect doesn't hold at the band's edge. Such a limit can therefore be too hopeful, by up to about 1 eV.", "The remaining notes are on the crystal's structure and ground state.", "At its size, the gap in r²SCAN+rVV10 is typically 20 to 40% too narrow, by our tests, and can be under half the real one."]}, "run_times": {"this_property": ["Our DFT code, r²SCAN single point, 2 runs (3 atoms): 4 s (196 k-points) and 4 s (722 k-points) on 4 vCPUs (AMD EPYC).", "Our DFT code, r²SCAN single point with band energies, 3 runs (3 atoms): from 3 s (196 k-points, bands at 37 k-points) to 7 s (432 k-points, bands at 4 k-points) on 4 vCPUs (AMD EPYC), summing to 15 s.", "Our DFT code, HSE06 single point with band energies (3 atoms, 432 k-points, bands at 3 k-points): 31 s on 16 vCPUs (AMD EPYC).", "Our DFT code, r²SCAN DFPT Γ-point phonons, permittivity and Born charges with their ground state (3 atoms, 338 k-points, further k-points of its own for the field's response): 37 s on 4 vCPUs (AMD EPYC).", "pydefect, finite-size charge corrections, 169 runs: 2 to 4 s each on 4 vCPUs, summing to 7.2 min.", "Its runs, timed or not, include those on the perfect crystal, and any on an element, but not those behind its hull of competing phases."]}}